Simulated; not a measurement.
{"film": "amorphous In–Ga–Zn oxide (In:Ga:Zn = 2:1:3)", "defect": "one added H", "method": "Plane-wave PAW DFT in VASP 6.6.1, with the potentials In_d, Ga_d_GW, Zn, O and H, at 450 eV, in a periodic amorphous cell of about 72 metal atoms, made self-consistent at the one k-point (¼, ¼, ¼). Each run begins with a rough one in PBEsol, which in a charged cell gives a BRMIX warning, as it starts from neutral atoms. Every run is a single point at a structure that r²SCAN relaxed in our DFT code, in a cell that a learned potential had quenched. A defect's structure is a minimum from a search about one site. It needn't be the lowest there, nor its charge the stable one. The cell has one defect for about 100 O, and a uniform background cancels any charge. Its O are matched to the perfect film's by the least movement, which also names any vacant site, and a distance from the defect is from the nearest of that site and its H. r²SCAN and LAK are meta-GGAs, and HSE06 is a screened hybrid. A shift is a core electron's binding energy, as XPS sees it, less its element's mean in the perfect cell. An initial-state shift has no hole, and is that of the depth of r²SCAN's 1s level, for the metals too. A shift with the hole comes from the cost in total energy of taking an electron from one atom's O 1s, In 3d, Ga 2p or Zn 2p shell and out of the cell, while the valence electrons relax, without spin, and the atoms and the other core electrons are held. That cost less the 1s level's depth is set against its mean over eight O, or two atoms of that metal, drawn at random from the perfect cell, and the difference is added to the initial-state shift. A defect's cell is aligned with the perfect one on the levels of the half of the atoms that lie furthest from the defect. The atoms described are any hydroxyl's O, the nearest metal to any H on metal and, where electrons are trapped, the nearby metal or pair of metals whose spheres gain most s electrons in r²SCAN. Beside an H, those must also match the metals that hold the electrons in our DFT code. If that leaves no O or no metal, the most changed one is added, which is that within 4 Å whose 1s level the defect moves most, up or down. In, Ga and Zn count as bonded to O within 2.65, 2.35 and 2.5 Å, and to H within 2.45, 2.2 and 2.25, and H to O within 1.3.", "film's_making": "The film is modelled by 7 cubic, periodic and stoichiometric cells of 162 atoms, with no surface and no hydrogen of their own. A learned potential cooled each from a melt, at 10 K/ps from 1,900 to 700 K, at no pressure. 3 more of this film's cells were dropped for beginning to crystallise. r²SCAN relaxed the cells to zero pressure, though a cube keeps a shear stress of about 1 GPa, and aged them: it put a vacancy (neutral, and +2) or a proton at each O, or a hydride beside each metal atom, relaxed, undid that and relaxed again, and kept any form that was over 0.04 eV lower with no O–O or metal–metal bond. A wider search can still find lower ones. A sputtered or ALD film isn't made so, and its structure may differ.", "known_errors": "An initial-state shift can have the wrong sign beside a defect: in our first 450 or so defects, r²SCAN's hole added 0.4 to 1.0 eV at a hydroxyl, and took 0.3 to 1.0 eV from a metal with trapped electrons, 0.2 ± 0.1 from a hydride's metal and 0.1 ± 0.2 from an O beside a vacancy. Beside a charged defect that was alone, with no free carriers, the shifts would be roughly 0.2 eV higher for each positive charge and lower for each negative one, which can be 100% of them, and that isn't added. The few drawn atoms leave the zero of the shifts with a hole unsure by about 0.04 eV, or 8% of a shift of 0.5 eV. In five defects' cells, a cutoff of 600 eV or four k-points moved r²SCAN's shifts by at most 0.01 eV, or 2% of their mean size. Between gases, such shifts were within about 5% of those of PySCF with all electrons, though each metal had only two or three gases. No larger cell was tried, and no second code has repeated a film.", "lab_check": "Against hydroxyls' measured O 1s shifts in eight crystalline hydroxides and oxyhydroxides, r²SCAN's were 14% (0.16 eV) off on average, mostly too small, which passes our bar of 25%. LAK's and HSE06's were 12% off. In amorphous InGaZnO₄, ZnGa₂O₄ and ZnAl₂O₄, seven separations of O 1s from a metal's line, less the same in that metal's own oxide, were 92% (0.23 eV) off in r²SCAN, which misses that bar, though the sources themselves scatter by 0.1 to 0.3 eV. The shifts of metal–metal bonds in GaSe and InSe had the right sign and were 33% too small, but are too few for a test. No shift at a vacancy or a hydride was checked.", "series": "XPS shifts: added H atoms in amorphous In–Ga–Zn oxide (In:Ga:Zn = 2:1:3)", "cell": {"name": "cell 1, site 112", "atoms_with_no_defect": "In24 Ga12 Zn36 O90", "side_Å": 12.56, "film's_density_g/cm³": 6.06}, "charge": "−1", "hydrogen_is": "H on metal", "atoms_within_4_Å_of_the_defect_or_described_below,_by_their_numbers_in_this_cell,_xyz_in_Å": "H 162: 0.00 0.00 0.00; In 9: 1.30 0.43 -1.05; O 151: 0.28 1.28 1.91; O 103: -1.31 -0.76 -1.89; Ga 34: 1.63 0.05 2.05; Zn 70: -2.67 -0.28 -0.45; O 112: 2.69 -0.34 0.52; Ga 33: -0.67 -2.39 -1.36; O 98: 1.18 -2.15 -1.45; Zn 60: -1.36 0.58 2.70; O 108: -2.65 -0.36 1.57; O 136: 0.33 1.44 -2.81; O 101: -0.95 -3.07 0.36; O 130: 1.46 -1.79 2.37; Zn 64: -1.47 2.12 -2.16; O 134: 2.07 2.52 -0.86; In 3: 2.18 -2.57 0.41; O 75: -2.87 1.60 -0.98; O 158: 2.77 0.10 -2.53; Zn 45: 0.98 2.96 2.44; Zn 67: -0.23 -2.07 3.41", "about_this_form": ["This form came from a search for H on metal, which usually isn't the lowest at this charge: in r²SCAN a hydroxyl beside a metal–metal bond is often lower.", "The film doesn't go back once this defect is undone, so its changes include a lasting rearrangement."], "atoms": [{"line": "O 1s of atom 98", "is": "the most changed O within 4 Å", "neighbours_(and_how_many_O_each_metal_has)": "Ga at 1.87 Å (4 O), In at 2.15 Å (6 O), In at 2.19 Å (5 O), In at 2.62 Å (5 O)", "from_the_defect_Å": 2.85, "in_the_perfect_film": "Ga at 1.87 Å (4 O), In at 2.12 Å (6 O), In at 2.15 Å (5 O)", "moved_from_there_Å": 0.11, "initial-state_shift_in_r²SCAN_eV": 0.37, "of_which_the_change_from_the_perfect_film_eV": 0.32, "shift_with_the_hole_eV": {"r²SCAN": 0.34, "LAK": 0.37, "HSE06": 0.37}}, {"line": "In 3d of atom 9", "is": "the nearest metal to an H on metal", "neighbours": "O at 2.11, 2.23, 2.24, 2.25 and 2.62 Å; H at 1.73 Å; nearest metal Ga at 3.12 Å", "from_the_defect_Å": 1.73, "in_the_perfect_film": "O at 2.14, 2.14, 2.20, 2.22 and 2.28 Å; nearest metal Ga at 3.13 Å", "moved_from_there_Å": 0.21, "initial-state_shift_in_r²SCAN_eV": 0.06, "of_which_the_change_from_the_perfect_film_eV": -0.25, "shift_with_the_hole_eV": {"r²SCAN": -0.06, "LAK": -0.07, "HSE06": -0.09}}], "other_atoms_within_4_Å": {"columns": "the atom (and its neighbours), its distance from the defect in Å, its initial-state shift in r²SCAN, and the change in that from the perfect film, in eV", "rows": ["O 151 (GaZn2) 2.32 -0.13 -0.31", "O 103 (GaZn2, was InGaZn) 2.42 -0.40 -0.17", "Ga 34 (4 O, was 5 O) 2.62 -0.10 0.06", "Zn 70 (5 O) 2.73 -0.57 0.26", "O 112 (In2GaZn) 2.76 0.40 -0.04", "Ga 33 (4 O) 2.83 -0.11 0.07", "Zn 60 (4 O) 3.08 -0.11 0.06", "O 108 (In2Zn2) 3.10 -0.27 0.03", "O 136 (In2GaZn) 3.18 0.45 -0.04", "O 101 (InGa2) 3.24 0.23 0.05", "O 130 (InGaZn2) 3.31 0.33 0.22", "Zn 64 (4 O) 3.36 0.15 0.03", "O 134 (In2GaZn) 3.38 -0.06 -0.02", "In 3 (6 O) 3.40 0.40 0.20", "O 75 (InZn3) 3.43 -0.05 -0.04", "O 158 (In2Ga) 3.75 -0.22 0.15", "Zn 45 (4 O) 3.95 -0.14 -0.15", "Zn 67 (4 O) 4.00 -0.02 0.06"]}, "initial-state_shifts_in_r²SCAN_of_the_cell's_90_O": {"mean_change_from_the_perfect_film_of_the_11_within_4_Å_eV": 0.01, "greatest_eV": {"here": 0.65, "at_the_same_sites_in_the_perfect_film": 0.59}, "number_over_+0.8_eV": {"here": 0, "at_the_same_sites_in_the_perfect_film": 0}}, "rough_addition_to_the_shifts_beside_the_defect_if_it_were_alone,_with_no_background_or_free_carriers,_as_a_point_charge_in_the_film's_calculated_static_permittivity_eV": -0.18, "mean_seconds_for_one_hole_on_16_vCPUs,_with_the_last_two_starting_from_r²SCAN's_orbitals": {"the start in PBEsol": 283, "r²SCAN": 434, "LAK": 539, "HSE06": 3312}, "run_times": ["r²SCAN ground state, with core levels and field gradients, in VASP, 2 runs (162 to 163 atoms): 591 to 709 s each on 16 vCPUs (AMD EPYC, Intel Xeon).", "single points with a core hole in r²SCAN, then LAK, then HSE06, in VASP, 2 runs (163 atoms): 4,377 to 4,763 s each on 16 vCPUs (AMD EPYC).", "LAK ground state, with core levels and field gradients, in VASP (163 atoms): 682 s on 16 vCPUs (AMD EPYC).", "HSE06 ground state, with core levels and field gradients, in VASP (163 atoms): 3,118 s on 16 vCPUs (Intel Xeon)."]}